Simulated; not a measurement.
{"formula": "Ba3Ga3TaSi2O14", "space_group": "P321", "property": "Raman spectrum", "method": {"name": "harmonic modes at Γ, from force constants, Born charges and Raman tensors by perturbation theory in r²SCAN, with Placzek's formula for a powder's areas at 532 nm and 300 K, off resonance", "program": "The DFT code, with our own scripts for the modes, their symmetries and their areas", "known_error": "In our tests on 40 insulators, half of 110 measured Raman lines were met within 1.4%, and nine in ten within 7%; the line of largest area was the one that is measured strongest in 8 of 10 crystals (whose spectra we took from memory), and no efficiency was set against a measured one."}, "notes": ["Strongest means of largest area. Widths aren't calculated, and a narrow line may stand taller.", "Only a few kinds of bond are examined in naming a mode's motion, so it may also stretch others.", "Stability away from Γ wasn't calculated.", "The values leave out spin–orbit coupling.", "The remaining notes are on the crystal's structure and ground state.", "In a wide-gap oxide of Ti, V, Nb, Ta, Mo or W, the gap in r²SCAN is typically 0 to 15% below the measured edge of absorption, by our tests."], "caution": "Some of these results are doubtful; see the notes after them.", "structure": {"cell": {"a": 8.538, "c": 5.195}, "sites": [["Ba", "3e", 0.4311, 0, 0], ["Ga", "3f", 0.7441, 0, 0.5], ["Ta", "1a", 0, 0, 0], ["Si", "2d", "1/3", "2/3", 0.4808], ["O", "2d", "1/3", "2/3", 0.7878], ["O", "6g", 0.1074, 0.2171, 0.7741], ["O", "6g", 0.176, 0.7014, 0.3553]], "relaxed_in": "r²SCAN", "starting_structure": "a measured one from the Crystallography Open Database"}, "values": {"lines_allowed_by_symmetry": 32, "strongest_line_cm-1": 509, "strongest_line_percent_of_area": 19, "strongest_line_efficiency_1e-9_per_cm_per_sr": 37, "total_efficiency_1e-9_per_cm_per_sr": 200, "lines": [{"frequency_cm-1": 87, "symmetry": "E", "area_percent_of_strongest": "<1", "kinetic_energy_and_motion": "Ba 77%"}, {"frequency_cm-1": 94, "symmetry": "E", "area_percent_of_strongest": 12, "kinetic_energy_and_motion": "Ba 97%"}, {"frequency_cm-1": 97, "symmetry": "A1", "area_percent_of_strongest": 14, "kinetic_energy_and_motion": "Ba 93%"}, {"frequency_cm-1": 108, "symmetry": "E", "area_percent_of_strongest": 6, "kinetic_energy_and_motion": "O 39%, Ga 37%, Ba 20%"}, {"frequency_cm-1": 129, "symmetry": "E", "area_percent_of_strongest": 3, "kinetic_energy_and_motion": "Ba 43%, Ga 25%, O 20%"}, {"frequency_cm-1": 145, "symmetry": "E", "area_percent_of_strongest": 19, "kinetic_energy_and_motion": "O 34%, Ta 32%, Ga 21%"}, {"frequency_cm-1": 176, "symmetry": "E", "area_percent_of_strongest": 26, "kinetic_energy_and_motion": "O 46%, Ga 41%"}, {"frequency_cm-1": 190, "symmetry": "A1", "area_percent_of_strongest": 2, "kinetic_energy_and_motion": "O 48%, Ga 46%"}, {"frequency_cm-1": 196, "symmetry": "E", "area_percent_of_strongest": 9, "kinetic_energy_and_motion": "O 74%"}, {"frequency_cm-1": 202, "symmetry": "A1", "area_percent_of_strongest": 18, "kinetic_energy_and_motion": "O 68%, Si 29%; shifts SiO₄ groups"}, {"frequency_cm-1": 226, "symmetry": "E", "area_percent_of_strongest": 8, "kinetic_energy_and_motion": "O 63%, Ga 28%"}, {"frequency_cm-1": 230, "symmetry": "A1", "area_percent_of_strongest": 24, "kinetic_energy_and_motion": "O 82%"}, {"frequency_cm-1": 250, "symmetry": "E", "area_percent_of_strongest": 18, "kinetic_energy_and_motion": "O 52%, Ga 38%"}, {"frequency_cm-1": 288, "symmetry": "E", "area_percent_of_strongest": 25, "kinetic_energy_and_motion": "O 89%"}, {"frequency_cm-1": 302, "symmetry": "E", "area_percent_of_strongest": 10, "kinetic_energy_and_motion": "O 77%"}, {"frequency_cm-1": 318, "symmetry": "E", "area_percent_of_strongest": 13, "kinetic_energy_and_motion": "O 85%"}, {"frequency_cm-1": 330, "symmetry": "A1", "area_percent_of_strongest": 18, "kinetic_energy_and_motion": "O 68%, Ga 29%"}, {"frequency_cm-1": 407, "symmetry": "E", "area_percent_of_strongest": 43, "kinetic_energy_and_motion": "O 97%"}, {"frequency_cm-1": 424, "symmetry": "E", "area_percent_of_strongest": 8, "kinetic_energy_and_motion": "O 89%"}, {"frequency_cm-1": 458, "symmetry": "E", "area_percent_of_strongest": 8, "kinetic_energy_and_motion": "O 93%; bends SiO₄ groups"}, {"frequency_cm-1": 485, "symmetry": "E", "area_percent_of_strongest": 5, "kinetic_energy_and_motion": "O 78%"}, {"frequency_cm-1": 509, "symmetry": "A1", "area_percent_of_strongest": 100, "kinetic_energy_and_motion": "O 99%"}, {"frequency_cm-1": 523, "symmetry": "E", "area_percent_of_strongest": 1, "kinetic_energy_and_motion": "O 54%, Si 37%; bends SiO₄ groups"}, {"frequency_cm-1": 562, "symmetry": "E", "area_percent_of_strongest": 3, "kinetic_energy_and_motion": "O 65%, Si 23%; bends SiO₄ groups"}, {"frequency_cm-1": 577, "symmetry": "A1", "area_percent_of_strongest": 81, "kinetic_energy_and_motion": "O 77%, Si 20%; bends SiO₄ groups"}, {"frequency_cm-1": 672, "symmetry": "E", "area_percent_of_strongest": 2, "kinetic_energy_and_motion": "O 94%; stretches Ga–O"}, {"frequency_cm-1": 692, "symmetry": "E", "area_percent_of_strongest": 31, "kinetic_energy_and_motion": "O 91%; stretches Ga–O"}, {"frequency_cm-1": 819, "symmetry": "A1", "area_percent_of_strongest": "<1", "kinetic_energy_and_motion": "O 98%; stretches Ga–O"}, {"frequency_cm-1": 870, "symmetry": "E", "area_percent_of_strongest": "<1", "kinetic_energy_and_motion": "O 64%, Si 36%; stretches Si–O antisymmetrically"}, {"frequency_cm-1": 894, "symmetry": "A1", "area_percent_of_strongest": 9, "kinetic_energy_and_motion": "O 99%; stretches Si–O symmetrically"}, {"frequency_cm-1": 929, "symmetry": "E", "area_percent_of_strongest": "<1", "kinetic_energy_and_motion": "O 68%, Si 32%; stretches Si–O antisymmetrically"}, {"frequency_cm-1": 998, "symmetry": "A1", "area_percent_of_strongest": 12, "kinetic_energy_and_motion": "O 57%, Si 43%; stretches Si–O antisymmetrically"}], "optical_modes_by_where_symmetry_allows_them": {"Raman": "10A1", "infrared": "12A2", "Raman and infrared": "22E"}, "mean_electronic_permittivity": 3.31}, "ground_state": {"method": "r²SCAN", "program": "dft", "energy_above_hull_meV_per_atom": 0, "magnetic_order": "none"}, "notes_on_the_results": {"notes": ["The line at 577 cm⁻¹ is 81% as strong as the strongest, so a small error could make them change places.", "In the vibration at 509 cm⁻¹, with the largest move of an atom taken as 0.1 Å, the first-order changes of length include −0.01 to +0.05 Å for Ga–O (1.82 to 1.87 Å long, and changing most at 1.82), +0.03 Å for Ta–O (1.99 Å long) and −0.10 to 0.00 Å for Ba–O (2.69 to 3.02 Å long, and changing most at 2.69).", "Polar modes are given at their transverse frequencies, with only the Raman area that is scattered within about 15 cm⁻¹ of those. Their longitudinal and oblique waves scatter at other frequencies, up to 1028 cm⁻¹, and are left out of the lines, the total and the shares."]}, "run_times": {"this_property": ["r²SCAN DFPT Γ-point phonons, permittivity and Born charges with their ground state (23 atoms, 36 k-points, further k-points of its own for the field's response): 76 s on 16 vCPUs (AMD EPYC).", "r²SCAN DFPT Raman tensors and χ⁽²⁾ with their ground state (23 atoms, 12 k-points, 36-point k-mesh for the density and further k-points of its own for the field's response): 84 s on 16 vCPUs (AMD EPYC).", "Together these used 43 vCPU-minutes."]}}